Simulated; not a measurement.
{"formula": "Tl2GeCl4F2", "space_group": "C2/m", "property": "spin–orbit splittings at the band edges", "method": {"name": "r²SCAN with spin–orbit coupling", "program": "dft", "known_error": "In our tests on 11 semiconductors with no atom heavier than tellurium, r²SCAN's split-off energies were typically 5% under the measured ones (in Carrier and Wei, arXiv:cond-mat/0403409), while its gaps are usually too narrow, and its spin splittings have had only one test against measurement (Sakano et al., arXiv:1205.3005)."}, "notes": ["The bands, and so the gap, were made self-consistent with spin–orbit coupling, with no atom moved.", "The crystal has an inversion, which with time reversal keeps every level twofold, so no band's spins are split.", "Coordinates of k are in the reciprocal axes of the conventional cell.", "The remaining notes are on the crystal's structure and ground state.", "Without spin–orbit coupling, the gap in r²SCAN+rVV10 of a halide of Tl or Pb is typically about 10% too narrow."], "caution": "The crystal's structure or ground state is in some doubt; see the notes after the results.", "structure": {"cell": {"a": 10.954, "b": 6.754, "c": 5.504, "beta": 100.85}, "sites": [["Tl", "4i", 0.3302, 0, 0.6866], ["Ge", "2a", 0, 0, 0], ["Cl", "8j", 0.0954, 0.243, 0.8083], ["F", "4i", 0.1304, 0, 0.2522]], "relaxed_in": "r²SCAN+rVV10", "starting_structure": "a calculated one from the Alexandria database"}, "values": {"r²SCAN_gap_without_the_coupling_eV": 3.42, "r²SCAN_gap_with_the_coupling_eV": 3.37, "valence_top_at": "near k = (0.31, 0.48, −0.33)", "conduction_bottom_at": "Γ", "valence_spin_splitting_meV": 0, "valence_spin_splitting_coefficient_α_eV_Å": 0, "conduction_spin_splitting_meV": 0, "conduction_spin_splitting_coefficient_α_eV_Å": 0}, "ground_state": {"method": "r²SCAN+rVV10", "program": "dft", "energy_above_hull_meV_per_atom": 35, "magnetic_order": "none"}, "notes_on_the_results": {"notes": ["Without the coupling, neither edge is a threefold level that lies clear of the other bands, so no split-off energy is given.", "The remaining notes are on the crystal's structure and ground state.", "The crystal's relaxation moved far from the starting structure."]}, "run_times": {"this_property": ["r²SCAN single point, 2 runs (9 atoms): 13 s (50 k-points) and 32 s (216 k-points) on 4 vCPUs (Intel Xeon).", "r²SCAN single point with band energies, 2 runs (9 atoms, 50 k-points): 6 s (bands at 20 k-points) and 15 s (bands at 90 k-points) on 4 vCPUs.", "r²SCAN+SOC single point with band energies (9 atoms, 50 k-points, with a search for the band edges over many further k-points): 14 s on 16 vCPUs (Intel Xeon).", "Together these used 8.1 vCPU-minutes."]}}